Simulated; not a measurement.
{"material": "Pt(111) on LiCl(001) (rock salt structure)", "family": "metal films on oxides and halides", "design": {"metal": "Pt(111)", "substrate": "LiCl(001)"}, "interface": "Pt(111) on LiCl(001) (rock salt structure)", "metal_structure": "fcc", "model": "A clean film on a clean face, at 0 K. It is strained to a common cell with at least six of its atoms to a layer, and never to a smaller one or a multiple of that, even where the two lattices match, so it usually meets the face at many different sites. The work of adhesion is the work to part them, or twice the metal's surface energy if that is less. The contact angle follows from it by the Young–Dupré equation.", "method": "r²SCAN+rVV10 with PAW at 450 eV, in the DFT code. The learned potential PET-MAD searched for the face's reconstruction and the film's placing, and DFT relaxed the lowest that it found, with the ceramic's lower half held and the film's outer layers rigid. There is no dipole correction. Each material's crystal and surface energy, and an insulator's band edges, were calculated once beforehand, and aren't among this design's timed runs.", "check_against_measurements": {"summary": "The work of adhesion was compared with published wetting, mostly read at second hand (Harding 1970, Ogino 1973, Li 1992, Gladkikh 2015, and others). Nearly all is of liquid drops, whose works were divided by 0.78, the median ratio of the liquids' measured tensions to the calculated surface energies. On 46 pairs, changes were 0.73 J/m² off, against 0.84 for predicting none, but changes of substrate alone were no better than predicting none, and Fe, Co and Ni on silica came out about 1 J/m² too low. So the least change is supported only for a change of metal. A single contact angle, fitted to all pairs, does better, at 0.60. Pairs that reacted in the laboratory were left out, though some are allowed here, such as Ti on MgO. The angle was not scored, and the height and the barrier are unchecked. Three pairs that were found later, on Y₂O₃ and BaTiO₃, were missed by 0.4 to 0.6 J/m², and leave those figures nearly as they are. Only 16 of the listed crystals were compared, so the rest are unchecked, as are films of Sb, Bi and compounds.", "properties": {"work of adhesion": {"bar": "missed, with an error in a change of 0.73 J/m² where at most 0.45 was allowed, and 73% of signs right where 80% were needed", "least_change_taken_as_resolved": "0.8 J/m²"}}, "failed": {"a work of adhesion's change between two substrates": "an error in a change of 0.68 J/m², against a bar of 0.45 and 0.60 for predicting no change"}}, "work_of_adhesion_J_per_m2": 0.52, "work_to_part_J_per_m2": 0.52, "work_to_part_before_sides_relax_J_per_m2": 0.6, "work_to_part_by_PET_MAD_J_per_m2": 0.29, "given_back_as_sides_relax_J_per_m2": {"film": 0.01, "ceramic": 0.06}, "contact_angle_degrees": 139, "metal_surface_energy_J_per_m2": 2.1, "ceramic_surface_energy_mean_of_both_faces_J_per_m2": 0.29, "first_layer_above_highest_ceramic_atom_angstrom": 2.69, "first_layer_to_nearest_ceramic_atom": {"Pt–Cl": {"least_angstrom": 2.61, "mean_angstrom": 3.28, "film_atoms": 15, "film_atoms_near_the_least": 2, "near_means_within_angstrom": 0.35}, "Pt–Li": {"least_angstrom": 2.98, "mean_angstrom": 3.28, "film_atoms": 15, "film_atoms_near_the_least": 8, "near_means_within_angstrom": 0.35}}, "in_the_top_angstrom_of_a_cell_of_the_bare_face": "1 Cl and 1 Li", "area_angstrom2": 103.2, "film_principal_strains": [0.0352, -0.0039], "angle_as_laid_between_film_shortest_in_plane_bond_and_face_shortest_repeat_degrees": 0.0, "k_mesh": [3, 3, 1], "electron_barrier_with_HSE06_edges_eV": 4.76, "ceramic_HSE06_gap_on_its_mesh_eV": 7.91, "barrier_range_over_the_middle_atoms_eV": 0.19, "barrier_definition": "The bulk's HSE06 conduction edge, lined up on the electrostatic potential at the slab's middle atoms, less the slab's r²SCAN+rVV10 Fermi level. The range is the span of those atoms' line-ups. That span is between single sites of a thin, relaxed slab, and isn't the mean's error. In 173 test designs the innermost atoms alone moved the mean by at most about 0.25 eV.", "bulk_HSE06_and_r2SCAN_edges_seconds_on_16_CPUs": 10, "crystals": ["LiCl is indexed in Fm-3m, with a = 5.080 Å, as DFT relaxed it. It started from the Crystallography Open Database's entry 1010326, which PET-MAD relaxed first."], "structure_relaxed_by_PET_MAD": {"cell_angstrom": [[7.184, 7.184, 0.0], [-7.184, 7.184, 0.0], [0.0, 0.0, 28.406]], "elements": ["Cl", "Cl", "Cl", "Cl", "Cl", "Cl", "Cl", "Cl", "Li", "Li", "Li", "Li", "Li", "Li", "Li", "Li", "Cl", "Cl", "Cl", "Cl", "Cl", "Cl", "Cl", "Cl", "Li", "Li", "Li", "Li", "Li", "Li", "Li", "Li", "Cl", "Cl", "Cl", "Cl", "Cl", "Cl", "Cl", "Cl", "Li", "Li", "Li", "Li", "Li", "Li", "Li", "Li", "Cl", "Cl", "Cl", "Cl", "Cl", "Cl", "Cl", "Cl", "Li", "Li", "Li", "Li", "Li", "Li", "Li", "Li", "Pt", "Pt", "Pt", "Pt", "Pt", "Pt", "Pt", "Pt", "Pt", "Pt", "Pt", "Pt", "Pt", "Pt", "Pt", "Pt", "Pt", "Pt", "Pt", "Pt", "Pt", "Pt", "Pt", "Pt", "Pt", "Pt", "Pt", "Pt", "Pt", "Pt", "Pt", "Pt", "Pt", "Pt", "Pt", "Pt", "Pt", "Pt", "Pt", "Pt", "Pt", "Pt", "Pt", "Pt", "Pt", "Pt", "Pt", "Pt", "Pt", "Pt", "Pt", "Pt", "Pt", "Pt", "Pt", "Pt", "Pt", "Pt", "Pt", "Pt"], "positions_angstrom": [[-1.797, 5.385, 5.5], [-1.797, 8.977, 5.5], [-5.389, 8.977, 5.5], [1.795, 5.385, 5.5], [1.795, 8.977, 5.5], [1.795, 12.569, 5.5], [-1.797, 12.569, 5.5], [5.387, 8.977, 5.5], [3.59, 10.773, 5.667], [-3.594, 7.181, 5.667], [-0.002, 14.365, 5.667], [-0.002, 3.589, 5.667], [-0.002, 7.181, 5.667], [-0.002, 10.773, 5.667], [-3.594, 10.773, 5.667], [3.59, 7.181, 5.667], [-3.592, 3.592, 8.105], [-3.592, 7.184, 8.105], [0.0, 0.0, 8.105], [0.0, 3.592, 8.105], [-0.0, 7.184, 8.105], [0.0, 10.776, 8.105], [3.592, 3.592, 8.105], [3.592, 7.184, 8.105], [-1.796, 5.388, 8.105], [-1.796, 8.98, 8.105], [1.796, 1.796, 8.105], [1.796, 5.388, 8.105], [1.796, 8.98, 8.105], [-5.388, 5.388, 8.105], [5.388, 5.388, 8.105], [-1.796, 1.796, 8.105], [-1.794, 5.437, 10.75], [-1.795, 8.94, 10.735], [1.827, 1.782, 10.719], [1.758, 5.411, 10.724], [1.766, 8.965, 10.719], [-5.349, 5.411, 10.724], [5.386, 5.387, 10.684], [-1.797, 1.807, 10.694], [-3.595, 3.587, 10.685], [-3.596, 7.194, 10.547], [-0.005, 0.007, 10.68], [-0.002, 3.585, 10.685], [0.001, 7.194, 10.54], [0.001, 10.796, 10.682], [3.586, 3.61, 10.682], [3.592, 7.192, 10.678], [3.599, 10.781, 13.235], [-3.54, 7.206, 13.551], [7.204, 7.191, 13.218], [-0.004, 3.596, 13.24], [-0.032, 7.206, 13.56], [-0.0, 10.784, 13.204], [3.592, 3.598, 13.206], [3.573, 7.191, 13.227], [-1.798, 5.322, 13.263], [-1.798, 9.064, 13.25], [1.751, 1.829, 13.289], [1.849, 5.357, 13.292], [1.839, 9.019, 13.283], [1.744, 12.544, 13.303], [5.388, 5.398, 13.264], [5.388, 8.969, 13.304], [5.424, 12.122, 16.198], [3.991, 9.752, 16.191], [9.763, 14.539, 16.178], [8.329, 12.129, 16.2], [3.957, 14.529, 16.052], [2.519, 12.126, 16.197], [1.125, 9.764, 16.195], [6.881, 14.531, 16.052], [2.541, 16.949, 16.193], [1.085, 14.538, 16.183], [-0.334, 12.136, 16.193], [5.424, 16.96, 16.177], [6.86, 9.752, 16.19], [-1.758, 14.539, 16.197], [4.0, 19.321, 16.195], [6.864, 12.906, 18.423], [5.428, 10.511, 18.45], [3.989, 8.12, 18.437], [9.739, 12.9, 18.441], [5.429, 15.254, 18.34], [3.991, 12.907, 18.422], [2.547, 10.501, 18.452], [8.286, 15.28, 18.404], [4.0, 17.671, 18.451], [2.572, 15.283, 18.406], [1.118, 12.9, 18.441], [6.856, 17.671, 18.451], [1.126, 17.686, 18.451], [-0.316, 15.305, 18.438], [-1.755, 12.894, 18.441], [8.308, 13.667, 20.639], [6.871, 11.272, 20.639], [5.434, 8.877, 20.639], [3.998, 6.483, 20.639], [6.871, 16.061, 20.639], [5.434, 13.667, 20.639], [3.998, 11.272, 20.639], [2.561, 8.877, 20.639], [5.434, 18.456, 20.639], [3.998, 16.061, 20.639], [2.561, 13.667, 20.639], [1.124, 11.272, 20.639], [2.561, 18.456, 20.639], [1.124, 16.061, 20.639], [-0.313, 13.667, 20.639], [5.434, 12.07, 22.906], [3.998, 9.675, 22.906], [9.745, 14.465, 22.906], [8.308, 12.07, 22.906], [3.998, 14.465, 22.906], [2.561, 12.07, 22.906], [1.124, 9.675, 22.906], [6.871, 14.465, 22.906], [2.561, 16.859, 22.906], [1.124, 14.465, 22.906], [-0.313, 12.07, 22.906], [5.434, 16.859, 22.906], [6.871, 9.675, 22.906], [-1.75, 14.465, 22.906], [3.998, 19.254, 22.906]]}, "structure_relaxed_by_DFT": {"cell_angstrom": [[7.184, 7.184, 0.0], [-7.184, 7.184, 0.0], [0.0, 0.0, 28.406]], "elements": ["Cl", "Cl", "Cl", "Cl", "Cl", "Cl", "Cl", "Cl", "Li", "Li", "Li", "Li", "Li", "Li", "Li", "Li", "Cl", "Cl", "Cl", "Cl", "Cl", "Cl", "Cl", "Cl", "Li", "Li", "Li", "Li", "Li", "Li", "Li", "Li", "Cl", "Cl", "Cl", "Cl", "Cl", "Cl", "Cl", "Cl", "Li", "Li", "Li", "Li", "Li", "Li", "Li", "Li", "Cl", "Cl", "Cl", "Cl", "Cl", "Cl", "Cl", "Cl", "Li", "Li", "Li", "Li", "Li", "Li", "Li", "Li", "Pt", "Pt", "Pt", "Pt", "Pt", "Pt", "Pt", "Pt", "Pt", "Pt", "Pt", "Pt", "Pt", "Pt", "Pt", "Pt", "Pt", "Pt", "Pt", "Pt", "Pt", "Pt", "Pt", "Pt", "Pt", "Pt", "Pt", "Pt", "Pt", "Pt", "Pt", "Pt", "Pt", "Pt", "Pt", "Pt", "Pt", "Pt", "Pt", "Pt", "Pt", "Pt", "Pt", "Pt", "Pt", "Pt", "Pt", "Pt", "Pt", "Pt", "Pt", "Pt", "Pt", "Pt", "Pt", "Pt", "Pt", "Pt", "Pt", "Pt"], "positions_angstrom": [[-1.797, 5.385, 5.5], [-1.797, 8.977, 5.5], [-5.389, 8.977, 5.5], [1.795, 5.385, 5.5], [1.795, 8.977, 5.5], [1.795, 12.569, 5.5], [-1.797, 12.569, 5.5], [5.387, 8.977, 5.5], [3.59, 10.773, 5.667], [-3.594, 7.181, 5.667], [-0.002, 14.365, 5.667], [-0.002, 3.589, 5.667], [-0.002, 7.181, 5.667], [-0.002, 10.773, 5.667], [-3.594, 10.773, 5.667], [3.59, 7.181, 5.667], [-3.592, 3.592, 8.105], [-3.592, 7.184, 8.105], [0.0, 0.0, 8.105], [0.0, 3.592, 8.105], [0.0, 7.184, 8.105], [0.0, 10.776, 8.105], [3.592, 3.592, 8.105], [3.592, 7.184, 8.105], [-1.796, 5.388, 8.105], [-1.796, 8.98, 8.105], [1.796, 1.796, 8.105], [1.796, 5.388, 8.105], [1.796, 8.98, 8.105], [-5.388, 5.388, 8.105], [5.388, 5.388, 8.105], [-1.796, 1.796, 8.105], [-1.793, 5.429, 10.705], [-1.793, 8.947, 10.689], [1.825, 1.783, 10.668], [1.762, 5.41, 10.677], [1.769, 8.966, 10.669], [-5.352, 5.409, 10.675], [5.388, 5.393, 10.647], [-1.796, 1.801, 10.648], [-3.59, 3.584, 10.675], [-3.587, 7.19, 10.587], [0.005, 0.002, 10.665], [0.001, 3.582, 10.676], [-0.001, 7.19, 10.578], [0.003, 10.792, 10.673], [3.592, 3.607, 10.673], [3.589, 7.186, 10.666], [3.597, 10.767, 13.176], [-3.54, 7.211, 13.456], [7.213, 7.192, 13.171], [-0.002, 3.581, 13.18], [-0.036, 7.212, 13.472], [0.003, 10.79, 13.156], [3.592, 3.604, 13.156], [3.565, 7.192, 13.179], [-1.796, 5.332, 13.246], [-1.795, 9.057, 13.228], [1.773, 1.828, 13.234], [1.835, 5.363, 13.248], [1.825, 9.016, 13.234], [1.763, 12.55, 13.249], [5.392, 5.404, 13.242], [5.391, 8.968, 13.224], [5.424, 12.145, 16.199], [3.994, 9.764, 16.16], [9.772, 14.536, 16.153], [8.336, 12.14, 16.186], [3.956, 14.524, 16.068], [2.519, 12.138, 16.185], [1.131, 9.752, 16.181], [6.892, 14.523, 16.063], [2.54, 16.938, 16.18], [1.084, 14.537, 16.157], [-0.333, 12.136, 16.165], [5.426, 16.932, 16.189], [6.862, 9.766, 16.159], [-1.755, 14.542, 16.167], [4.007, 19.32, 16.166], [6.871, 12.903, 18.398], [5.428, 10.498, 18.413], [3.989, 8.112, 18.407], [9.748, 12.901, 18.409], [5.429, 15.256, 18.342], [3.983, 12.903, 18.399], [2.554, 10.496, 18.418], [8.286, 15.278, 18.384], [3.993, 17.68, 18.416], [2.57, 15.28, 18.386], [1.108, 12.9, 18.409], [6.862, 17.68, 18.416], [1.117, 17.681, 18.417], [-0.318, 15.297, 18.408], [-1.756, 12.898, 18.406], [8.301, 13.658, 20.593], [6.864, 11.263, 20.593], [5.428, 8.868, 20.593], [3.991, 6.474, 20.593], [6.864, 16.052, 20.593], [5.428, 13.658, 20.593], [3.991, 11.263, 20.593], [2.554, 8.868, 20.593], [5.428, 18.447, 20.593], [3.991, 16.052, 20.593], [2.554, 13.658, 20.593], [1.117, 11.263, 20.593], [2.554, 18.447, 20.593], [1.117, 16.052, 20.593], [-0.32, 13.658, 20.593], [5.428, 12.061, 22.859], [3.991, 9.667, 22.859], [9.738, 14.456, 22.859], [8.301, 12.061, 22.859], [3.991, 14.456, 22.859], [2.554, 12.061, 22.859], [1.117, 9.667, 22.859], [6.864, 14.456, 22.859], [2.554, 16.851, 22.859], [1.117, 14.456, 22.859], [-0.32, 12.061, 22.859], [5.428, 16.851, 22.859], [6.864, 9.667, 22.859], [-1.756, 14.456, 22.859], [3.991, 19.245, 22.859]]}, "notes_on_the_results": {"warnings": ["The ceramic's top, from which the height is taken, is at its highest Cl, and 0.23 Å above the bare face's. Of the atoms in its outer 1 Å, 2 of 8 Cl have risen by 0.22 to 0.23 Å and 8 of 8 Li have risen by 0.15 to 0.18 Å. The rest have kept their heights within 0.1 Å."]}, "run_times": ["search of a film's placings with PET-MAD (124 atoms): 78 s on 16 vCPUs (AMD EPYC).", "r²SCAN+rVV10 relaxation of a slab, 5 runs (60 to 124 atoms): 59 to 346 s each on 16 vCPUs (AMD EPYC, Intel Xeon).", "r²SCAN+rVV10 levels of a slab (124 atoms): 81 s on 16 vCPUs (AMD EPYC)."]}